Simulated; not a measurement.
{"formula": "Ba2IrPtAl4", "space_group": "Amm2", "property": "Bader charges", "method": {"name": "r²SCAN, with Bader's analysis of the density", "program": "our DFT code", "known_error": "In our tests on over 100 crystals, our DFT code's and VASP's mean charges of an element differed by 0.01 e in the median, and by about 0.3 e at most, in perchlorates, where our DFT code's match a calculation with all the electrons."}, "notes": ["Sites are numbered by element in the order of the structure's list, and are given only where an element's atoms differ by 0.05 e or more.", "A Bader charge is not an oxidation state: in a salt it's usually smaller, and in an alloy it also counts how the atoms share the space.", "Our own script averages the atoms' charges, and gives any maximum of the density on a bond between two like atoms of a non-metal or metalloid to those atoms.", "Electrons between the atoms, as in an electride, count as an atom's unless the density has a maximum there.", "The values leave out spin–orbit coupling."], "structure": {"cell": {"a": 7.35, "b": 4.277, "c": 12.36}, "sites": [["Ba", "2a", 0, 0, 0], ["Ba", "2b", 0.5, 0, 0.0841], ["Ir", "2a", 0, 0, 0.2597], ["Pt", "2b", 0.5, 0, 0.8204], ["Al", "4c", 0.1831, 0, 0.7352], ["Al", "4c", 0.3109, 0, 0.3484]], "relaxed_in": "r²SCAN", "starting_structure": "a calculated one from the Open Quantum Materials Database"}, "values": {"mean_charges_e": {"Ba": 1.19, "Ir": -4.12, "Pt": -3.68, "Al": 1.36}, "charges_of_unlike_sites_e": {"Al1": 1.4, "Al2": 1.32}, "mean_basin_volumes_Å3": {"Ba": 29.1, "Ir": 40.9, "Pt": 39.0, "Al": 14.0}}, "ground_state": {"method": "r²SCAN", "program": "our DFT code", "energy_above_hull_meV_per_atom": 0, "magnetic_order": "none"}, "run_times": {"this_property": ["Our DFT code, r²SCAN single point with Bader charges (8 atoms, 480 k-points): 33 s on 4 vCPUs (AMD EPYC)."]}}